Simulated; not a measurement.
{"what": "Modifying a surface, as before an etch: added S, on bare Ag(100)", "coverage": "1 S atom in the cell, which is 0.8 per nm², or 1/16 for each (1×1) cell of the unreconstructed face", "series": "The coverage changes, through 1, 4, 8, 12, 16 and 24 in the cell.", "method": "Plane-wave PAW DFT in our DFT code, with a smooth cutoff centred on 570 eV, a Γ-centred 3×3 mesh, a dipole correction, and Gaussian smearing of 0.2 eV, extrapolated to zero. Slabs and gases were relaxed in r²SCAN+rVV10. RPBE and rev-vdW-DF2 are single points on the r²SCAN+rVV10 structures and lattice, and of those only rev-vdW-DF2 has dispersion. The cell keeps the untreated lattice, so a modified layer can be strained. Energies have no zero-point, thermal or spin–orbit terms, and none is a barrier. Each slab's energy had a search for lower electronic states, spin-polarised ones included. Each gas is the lowest of a few shapes, in each functional's own lowest spin, which needn't be the measured ground state.", "starting_surface": "Ag₈₀, over 132.9 Å². The slab was cut from the bulk crystal, with 5 atomic layers. The lowest 2 are held at the bulk's places.", "search": "Basin hopping with short anneals, on the learned potentials PET-MAD-XS and PET-MAD-S (1.6), which have no spin, tried 6,274 structures, with the added atoms on the surface, in its bonds and beneath it. The lowest structures with other added elements were also tried here, first on a learned potential. The surface's own atoms could move, but none was added or lost. A structure didn't count if a molecule had come off, if two like added atoms had bonded, if one lay among the held atoms, or if it stood over 6 Å above the starting top. DFT calculated 2 of them and relaxed 2, with PET-MAD-S choosing the optimiser's steps. DFT ranked them without spin, apart from the few that had a search for lower states. The lowest in this cell needn't be the real surface's form, nor one that it can reach.", "known_errors": "This kind's check against measurements passed for structures, and missed for energies and levels. In r²SCAN+rVV10, 25 bond lengths of adatoms on metals, Si and Ge were off by a mean 1.3% (0.03 Å), and the commonest site was right in all 30 layers, though for I on Ni(100) the lowest structure was a rebuilt one, and not the measured overlayer. It overbound H, O, Cl and I on metals by a mean 12% of the bond to the free atom (0.41 eV in 14 cases, against a mark of 8%), and by 28% in the four with a halogen. On those 14, rev-vdW-DF2 erred by 12% and RPBE by 5%. They take the lowest calculated coverage, which can be below the measured one. In r²SCAN+rVV10, eight changes of a work function, ionisation energy or electron affinity were off by a mean 38% (0.51 eV, against a mark of 25%), and 11 of 12 measured signs were right. The largest error was 87% (2.6 eV), for O on diamond, where the search found a rebuilt layer that the real surface needn't have. Against nine measured enthalpies of reactions among main-group gases, the bare electronic energies were off by a mean 2% (0.16 eV) in r²SCAN+rVV10, 8% in RPBE, 5% in rev-vdW-DF2 and 2% in HSE06. Against four of tungsten's fluorides, which also lack spin–orbit coupling, r²SCAN+rVV10 overbound by a mean 7% (0.9 eV). Removal energies haven't been checked against measurements, and aren't etch rates. They can jump by several eV between coverages, with how well the hole heals. Of about 1,600 whose remaining atoms another calculation also reached, a fifth were over 10% lower with the rest in its lowest known form. RPBE's removal energies can be far below the others'. In one test each on Si, TiN and HfO₂, relaxing the slabs in RPBE at its own volume raised them by 1, 5 and 19% (up to 0.65 eV), which closed under a fifth of that difference. A second search, twice as hard and from another seed, ended over 0.05 eV a cell above or below the first in 3 of 78 plain overlayers, and in 33 of 76 rebuilt layers. Those 33 differed by a median 3% of the mean reaction energy (0.04 eV), and four by over 10%. On the same structures and one k-point, VASP differed from our DFT code by a mean 0.7% in both 173 reaction energies (0.01 eV) and 100 removal energies (0.03 eV).", "lowest_structure_in_r²SCAN+rVV10": "The added atoms lie on the surface, and break none of its back bonds.", "reaction_energies_eV (negative is downhill)": [{"reaction": "1/2 S₂(g) → S(surface)", "mean_from_the_starting_surface": {"r²SCAN+rVV10": -1.89, "RPBE": -1.08, "rev-vdW-DF2": -1.6}, "methods_on_its_sign": "they agree"}, {"reaction": "S(g) → S(surface)", "mean_from_the_starting_surface": {"r²SCAN+rVV10": -4.31, "RPBE": -3.42, "rev-vdW-DF2": -4.07}, "methods_on_its_sign": "they agree"}, {"reaction": "H₂S(g) → S(surface) + H₂(g)", "mean_from_the_starting_surface": {"r²SCAN+rVV10": -1.07, "RPBE": -0.31, "rev-vdW-DF2": -0.84}, "methods_on_its_sign": "they agree"}], "taking_off_an_atom": {"about": "The energy to take one atom of the surface into the gas, alone or with ligands from within 5 Å. PET-MAD-S ranked up to 12 unlike atoms that have enough within that reach, mostly with only their own and the nearest others, and DFT relaxed what the easiest of those left behind. That had no further search, so each value is an upper bound on its reaction's energy in this cell. A lone atom was taken from a modified site. Bonds and moves are net changes, since a like atom can drop into the hole. Only these products were tried.", "from_this_surface": [{"leaves_as": "Ag(g)", "its_unpaired_electrons_in_r²SCAN+rVV10": 1, "energy_eV": {"r²SCAN+rVV10": 3.84, "RPBE": 2.46, "rev-vdW-DF2": 3.36}, "methods_on_the_sign": "they agree", "bonds_cut": {"Ag–Ag": 8, "Ag–S": 1}, "atoms_tried": 1, "largest_move_of_the_rest_Å": 0.2}], "from_the_starting_surface": [{"leaves_as": "Ag(g)", "its_unpaired_electrons_in_r²SCAN+rVV10": 1, "energy_eV": {"r²SCAN+rVV10": 3.69, "RPBE": 2.36, "rev-vdW-DF2": 3.23}, "methods_on_the_sign": "they agree", "bonds_cut": {"Ag–Ag": 8}, "atoms_tried": 1, "largest_move_of_the_rest_Å": 0.04}]}, "the_modified_layer": {"about": "All in r²SCAN+rVV10, as means over each group. For the surface's own atoms, two numbers are the values before and after the modification. Bonds are judged by distance. A back bond joins two of the starting surface's atoms, other than H and terminal groups, and counts as broken once it's 25% longer or another atom has gone into it. ICOHP (more negative for a stronger covalent bond, and not a bond energy) and the bond order ICOBI come from our DFT code's own, still provisional projection, and compare only between bonds of the same elements. Bader's charges are left out where their basins are in doubt. Löwdin's depend on the projection, and show only trends.", "added_atoms": [{"atoms": "1 S, bonded to 4 Ag", "height_over_those_Å": 1.36, "Bader_charge_e": -0.67, "Löwdin_charge_e": -0.81, "S–Ag": {"length_Å": 2.515, "ICOHP_eV": -1.52, "ICOBI": 0.26}}], "lowest_and_highest_added_atom_over_the_starting_top_Å": [1.42, 1.42], "mean_distance_to_the_nearest_like_added_atom_Å": {"S": 11.53}, "the_surface's_atoms": [{"atoms": "4 Ag, bonded to 1 S of the added atoms", "rise_Å": 0.06, "Bader_charge_e": [-0.02, 0.12], "change_of_Löwdin_charge_e": 0.2, "back_bonds_an_atom": {"before": 8.0, "kept": 8.0}, "kept_back_bonds": {"to": "Ag", "length_Å": [2.87, 2.909], "ICOHP_eV": [-0.65, -0.58], "ICOBI": [0.105, 0.09]}}], "broken_back_bonds_in_the_cell": 0}, "levels_eV": {"work_function_before_and_after": {"r²SCAN+rVV10": [4.28, 4.56], "RPBE": [4.05, 4.32], "rev-vdW-DF2": [4.53, 4.77]}, "its_change": {"r²SCAN+rVV10": 0.28, "RPBE": 0.27, "rev-vdW-DF2": 0.24}}, "other_structures": {"others_that_r²SCAN+rVV10_relaxed_to_within_0.01_to_0.2_eV_a_cell": 0, "some_with_other_sites_or_bonds (which needn't be the next lowest)": [{"r²SCAN+rVV10_energy_above_this_one_eV_a_cell": 1.07, "added_atoms": "1 S bonded to 4 Ag. Broken bonds of the surface's own: 7. New ones: 3."}]}, "structure": {"about": "Relaxed in r²SCAN+rVV10, in Cartesian Å, and without its 48 deepest atoms.", "cell": [[11.53, 0.0, 0.0], [0.0, 11.53, 0.0], [0.0, 0.0, 28.0]], "added": ["S 5.77 2.88 11.55"], "others": ["Ag 4.27 4.38 10.19", "Ag 7.26 1.39 10.19", "Ag 7.26 4.38 10.19", "Ag 4.27 1.39 10.19", "Ag 10.09 7.20 10.12", "Ag 10.09 10.09 10.12", "Ag 1.44 7.20 10.12", "Ag 1.44 10.09 10.12", "Ag 7.21 10.07 10.10", "Ag 10.11 1.44 10.10", "Ag 10.11 4.33 10.10", "Ag 1.42 4.33 10.10", "Ag 4.32 10.07 10.10", "Ag 1.42 1.44 10.10", "Ag 7.21 7.23 10.10", "Ag 4.32 7.23 10.10", "Ag 8.63 5.75 8.14", "Ag 8.63 0.02 8.14", "Ag 2.90 5.75 8.14", "Ag 2.90 0.02 8.14", "Ag 0.00 8.65 8.12", "Ag 5.77 0.01 8.12", "Ag 8.64 2.88 8.12", "Ag 2.90 2.88 8.12", "Ag 5.77 5.75 8.12", "Ag 0.00 5.78 8.10", "Ag 2.87 8.65 8.10", "Ag 8.66 8.65 8.10", "Ag 0.00 11.52 8.10", "Ag 5.77 2.88 8.10", "Ag 0.00 2.88 8.10", "Ag 5.77 8.65 8.10"]}, "second_code": {"method": "r²SCAN+rVV10 single points on the same structures, in our DFT code and in VASP (600 eV), in eV. Both use one k-point, so they compare the codes and aren't converged values.", "1/2 S₂(g) → S(surface)": {"our DFT code": -2.03, "VASP": -2.02}}, "run_times": ["r²SCAN+rVV10 relaxation of the starting surface in our DFT code, with other functionals' single points (80 atoms): 1,541 s on 16 vCPUs (AMD EPYC).", "r²SCAN+rVV10 relaxations of a gas in our DFT code, with other functionals' single points, 5 runs (1 to 3 atoms): 29 to 671 s each on 8 vCPUs (AMD EPYC).", "relaxations with the treatment undone, on the learned potential PET-MAD-S (1.6): 25 s on 32 vCPUs (Intel Xeon 6975P-C).", "r²SCAN+rVV10 relaxations of the surfaces that products leave behind, in our DFT code, with other functionals' single points, 2 runs (79 to 80 atoms): 731 to 1,876 s each on 32 vCPUs (AMD EPYC, AMD EPYC 9755).", "basin hopping on the learned potentials PET-MAD-XS and PET-MAD-S (1.6), 2 runs (81 atoms): 624 to 851 s each on 16 vCPUs (AMD EPYC).", "r²SCAN+rVV10 relaxations of a coverage's candidates in our DFT code, with other functionals' single points (81 atoms): 3,054 s on 32 vCPUs (AMD EPYC 9755).", "relaxations with a learned potential, and not DFT (81 atoms): 1 s on one shared H100.", "single point with r²SCAN+rVV10 in our DFT code, 2 runs (80 to 81 atoms): 313 to 353 s each on 16 vCPUs (AMD EPYC 9755)."]}